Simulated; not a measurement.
{"material": "amorphous Si₆₄Mg₃₆ oxynitride with 12% N", "family": "silicate, aluminate and oxynitride glasses", "design": {"Al": 0, "Mg": 36, "Sr": 0, "La": 0, "Y": 0, "Sc": 0, "Ta": 0, "Ti": 0, "nitrogen": 12}, "nominal_atomic_percent": {"Si": 25.13, "Mg": 14.13, "O": 53.45, "N": 7.29}, "method": "A learned potential (a NEP fitted to r²SCAN) cooled 16 melts of about 400 atoms from 4020 K at 7 K/ps in LAMMPS. Anions were kept from pairing in the melts, and any percentage of N in the name is of the anions. The densities and neighbours are the potential's, at 300 K, over the 16 that stayed amorphous. The mean coordination counts the anions around a cation, which lie within 2.7 Å of Mg and 2.1 Å of Si, or 0.1 Å more for nitrogen. The neighbours are counted in the same way. The rest are means over small cells, which the potential quenched faster. r²SCAN in the DFT code relaxed the atoms without spin, in a cell whose volume the potential had set, and HSE06 was run on the result. A gap lies between a cell's highest filled and lowest empty levels at Γ, so tail and defect states count. The formation energy is from the elements' crystals and O₂ and N₂ molecules, with no correction. The quench is many orders of magnitude faster than any real melt's, and the glass has no hydrogen or pores, so a deposited film may be denser or lighter. This composition may crystallise, unmix or lose nitrogen when it is really melted.", "check_against_measurements": {"summary": "This method's density was compared with 56 measurements on bulk silicate, aluminate and oxynitride glasses, of which 23 were new after the potential's last refit. It was 4% low on average and 11% low at worst, in the only glass with Ta, and a change between two glasses was off by 3.7% (root mean square). Only one glass had Ti, and every one with nitrogen also had Mg, Sr, Sc, Y or La. The number density is the same quantity over the known mean mass, so it has the same errors. No deposited film was compared, and nor was any gap, formation energy or coordination number.", "properties": {"density": {"bar": "met", "least_change_taken_as_resolved": "8%"}, "number density": {"bar": "met", "least_change_taken_as_resolved": "8%"}}}, "density_g_per_cm3": {"mean": 2.595, "standard_error": 0.007}, "atoms_per_nm3": {"mean": 77.872, "standard_error": 0.204}, "mean_coordination": {"mean": 4.275, "standard_error": 0.008}, "formation_energy_ev_per_atom": {"mean": -2.65, "standard_error": 0.006}, "r2scan_gap_ev": {"mean": 3.649, "standard_error": 0.163}, "hse06_gap_ev": {"mean": 4.597, "standard_error": 0.166}, "each_glass_density_g_per_cm3": [2.558, 2.609, 2.606, 2.582, 2.601, 2.625, 2.584, 2.598, 2.594, 2.618, 2.578, 2.552, 2.577, 2.594, 2.664, 2.573], "neighbours": {"Mg": {"O": {"number": 4.297, "distance_angstrom": 2.095}, "N": {"number": 0.457, "distance_angstrom": 2.206}}, "Si": {"O": {"number": 3.307, "distance_angstrom": 1.638}, "N": {"number": 0.699, "distance_angstrom": 1.716}}}, "small_cells": {"asked": 6, "relaxed": 6, "with_hse06": 6, "whose_relaxation_ended_early": 0, "with_crystalline_order": 0}, "run_times": ["a learned potential's quench at 7 K/ps in LAMMPS, 4 melts to a run, 4 runs (398 to 402 atoms): 3,398 to 5,217 s each on 4 vCPUs (AMD EPYC).", "a learned potential's quench of 6 small cells in LAMMPS (79 atoms): 239 s on 4 vCPUs (AMD EPYC).", "r²SCAN relaxation, 6 runs (79 to 82 atoms): 17 to 56 s each on 16 vCPUs (AMD EPYC, Intel Xeon).", "r²SCAN single point, 6 runs (79 to 82 atoms): 6 to 11 s each on 16 vCPUs (Intel Xeon).", "HSE06 single point, 6 runs (79 to 82 atoms): 19 to 32 s each on 16 vCPUs (Intel Xeon)."]}